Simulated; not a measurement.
{"formula": "ScPd2", "space_group": "C2/m", "property": "Bader charges", "method": {"name": "r²SCAN, with Bader's analysis of the density", "program": "our DFT code", "known_error": "In our tests on over 100 crystals, our DFT code's and VASP's mean charges of an element differed by 0.01 e in the median, and by about 0.3 e at most, in perchlorates, where our DFT code's match a calculation with all the electrons."}, "notes": ["Sites are numbered by element in the order of the structure's list, and are given only where an element's atoms differ by 0.05 e or more.", "A Bader charge is not an oxidation state: in a salt it's usually smaller, and in an alloy it also counts how the atoms share the space.", "Our own script averages the atoms' charges, and gives any maximum of the density on a bond between two like atoms of a non-metal or metalloid to those atoms.", "Electrons between the atoms, as in an electride, count as an atom's unless the density has a maximum there."], "structure": {"cell": {"a": 8.861, "b": 4.093, "c": 5.581, "beta": 103.58}, "sites": [["Sc", "4i", 0.3568, 0, 0.2028], ["Pd", "2a", 0, 0, 0], ["Pd", "2c", 0, 0, 0.5], ["Pd", "4i", 0.3242, 0, 0.6864]], "relaxed_in": "r²SCAN", "starting_structure": "a calculated one from the Alexandria database"}, "values": {"mean_charges_e": {"Sc": 1.62, "Pd": -0.81}, "charges_of_unlike_sites_e": {"Pd1": -0.85, "Pd2": -0.64, "Pd3": -0.88}, "mean_basin_volumes_Å3": {"Sc": 10.2, "Pd": 19.5}}, "ground_state": {"method": "r²SCAN", "program": "our DFT code", "energy_above_hull_meV_per_atom": 9, "magnetic_order": "none"}, "notes_on_the_results": {"notes": ["The remaining notes are on the crystal's structure and ground state.", "Another structure of this formula, one from Alexandria in space group Pnma, lies 8 meV per atom below the crystal."]}, "run_times": {"this_property": ["Our DFT code, r²SCAN single point with Bader charges (6 atoms, 972 k-points): 30 s on 4 vCPUs (AMD EPYC)."]}}